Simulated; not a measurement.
{"formula": "GdOs2B2", "space_group": "Fddd", "property": "magnetic moments under pressure", "method": {"name": "r²SCAN, from cells of slightly less and more volume with the shape and atoms relaxed, at 0 K", "program": "dft", "known_error": "In our tests of r²SCAN on three strongly magnetic metals, the net moment's fall with pressure was within 12% of the measured one in two of them, but three times too small in YFe₂, and in 29 crystals whose d ln m/d ln V was 1 or more, another meta-GGA found no magnetic order in half, and typically differed by a factor of two in the rest."}, "notes": ["The values leave out spin–orbit coupling.", "The remaining notes are on the crystal's structure and ground state.", "r²SCAN can choose the wrong magnetic order in a metal."], "caution": "The crystal's structure or ground state is in some doubt; see the notes after the results.", "values": {"log_moment_slope_with_log_volume": 0.08, "hydrostatic_bulk_modulus_GPa": 207}, "structure": {"origin_choice": 2, "cell": {"a": 6.674, "b": 8.958, "c": 9.835}, "sites": [["Gd", "8a", 0.125, 0.125, 0.125], ["Os", "16g", 0.125, 0.125, 0.4867], ["B", "16f", 0.125, 0.4359, 0.125]], "relaxed_in": "r²SCAN", "starting_structure": "a calculated one from the Materials Project"}, "ground_state": {"method": "r²SCAN", "program": "dft", "energy_above_hull_meV_per_atom": 0, "magnetic_order": "ferromagnetic", "kind_of_order_is_decided_in_this_method": false}, "notes_on_the_results": {"notes": ["With 2% less and more volume (steps of 0.02 in ln V), and the shape and atoms relaxed, in the same magnetic order, the pressure changes by +4.30 and −3.96 GPa, which is a bulk modulus of 207 GPa. Each 1% of volume changes a by 0.18%, b by 0.33% and c by 0.49%.", "The integral of the spin density's size, which is 1.47 μB per atom, changes by −0.16% when squeezed and by +0.17% when stretched, so d ln m/d ln V is 0.08. The net moment changes by +0.003 and −0.003 μB per formula unit.", "The remaining notes are on the crystal's structure and ground state.", "The magnetic order is undecided, since the lowest states are too close to rank with confidence."]}, "run_times": {"this_property": ["r²SCAN relaxation in a fixed cell, 6 runs (10 atoms, 576 k-points, spin-polarised): from 21 s (3 steps) to 58 s (4 steps) on 16 vCPUs (AMD EPYC), summing to 3.6 min."]}}